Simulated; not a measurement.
{"formula": "WB2", "space_group": "P6_3/mmc", "property": "the elastic constants, and the bulk, shear and Young's moduli", "method": {"name": "small strains, starting from the crystal as relaxed in SCAN", "program": "VASP 6.6.1", "run_in": "SCAN", "as_run": ["VASP strained the relaxed crystal, in SCAN."], "in_general": "The cell is strained slightly along each independent direction, its atoms are relaxed, and the elastic constants are read from the stresses, in the ground state's own method and magnetic order. The moduli are Hill's means for a dense polycrystal at 0 K. They say how a perfect crystal gives at first, and nothing of when it yields or breaks. Our DFT code, VASP or ABINIT gives the forces and stresses, and our own scripts fit the constants to them. Outside our DFT code they also relax the atoms, and they correct VASP's stress for its cutoff.", "caveats": ["This compound was long called W₂B₅, but is now known to be W₂B₄."]}, "notes": ["VASP strained the relaxed crystal, in SCAN."], "values": {"bulk_modulus_in_GPa": 341, "shear_modulus_in_GPa": 229, "Young's_modulus_in_GPa": 562}, "structure": {"cell": {"a": 2.994, "c": 13.976}, "sites": [["W", "4f", "1/3", "2/3", 0.6346], ["B", "2b", 0, 0, 0.25], ["B", "2c", "1/3", "2/3", 0.25], ["B", "4f", "1/3", "2/3", 0.023]], "relaxed_in": "SCAN", "starting_structure": "a calculated one from the Materials Project"}, "notes_on_the_results": {"notes": ["Elastic constants in GPa (atoms relaxed under strains of about 2%, x along a and y in the plane of a and b): C₁₁ = 623, C₁₂ = 155, C₁₃ = 208, C₃₃ = 692, C₄₄ = 229.", "A polycrystal, by Hill's mean: bulk modulus 341 GPa, shear modulus 229 GPa, Young's modulus 562 GPa, Poisson's ratio 0.23."]}, "run_times": {"this_calculation": ["The learned potential PET-OMat, finite-difference Hessian to precondition DFT's relaxation, 4 runs (12 atoms): 9 to 11 s each on 4 vCPUs (Intel Xeon), summing to 40 s.", "VASP, SCAN relaxation in a fixed cell for the elastic constants, 2 runs (12 atoms, 1,805 k-points): 7.0 min (3 steps) and 16 min (4 steps) on 16 vCPUs (AMD EPYC).", "VASP, SCAN relaxation in a fixed cell for the elastic constants, 2 runs (12 atoms, 1,805 k-points): 20 min (3 steps) and 30 min (10 steps) on 32 vCPUs (AMD EPYC).", "Together these used 33 vCPU-hours."]}}